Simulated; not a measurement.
{"formula": "C7H8CdN4O5S", "space_group": "P2_1", "property": "refractive index and optical absorption", "method": {"name": "r²SCAN+rVV10 by independent particles, moved to HSE06's gap, without excitons, local fields, phonons or spin–orbit coupling", "program": "dft", "known_error": "In our tests on 54 crystals with direct gaps over 1.2 eV, it missed the refractive index measured below the gap by 3% on average, while Abbe numbers were about a quarter too high, and absorption near the edge was often only half the measured."}, "notes": ["Local fields, which are strong in a molecule or a molecular ion, would lower the index most along its bonds, and can halve the birefringence, though they hardly changed a carbonate's.", "Coordinates of k are in the reciprocal axes of the conventional cell.", "The remaining notes are on the crystal's structure and ground state.", "The gap in r²SCAN+rVV10 is typically 20 to 30% too narrow, by our tests."], "caution": "The crystal's structure or ground state is in some doubt; see the notes after the results.", "values": {"refractive_index_at_long_wavelengths": 1.72, "electronic_permittivity": 2.97, "refractive_index_at_589_nm": 1.76, "refractive_index_at_589_nm_by_polarisation": {"at 51° from a": 1.57, "along b": 1.82, "at 37° from c": 1.86}, "birefringence_at_long_wavelengths": 0.259, "birefringence_at_589_nm": 0.286, "abbe_number": 33, "onset_of_direct_absorption_at_1_per_μm_eV": 5.04, "onset_above_band_gap_eV": 0.16, "onset_of_direct_absorption_at_10_per_μm_eV": 5.18, "direct_absorption_at_589_nm_per_μm": 0, "efficiency_of_an_ideal_solar_cell_0.5_μm_thick_by_direct_absorption_percent": 0.0}, "structure": {"cell": {"a": 5.376, "b": 18.175, "c": 5.497, "beta": 104.32}, "sites": [["Cd", "2a", 0.1347, -0.0016, 0.1975], ["C", "2a", 0.0936, 0.3581, 0.5416], ["C", "2a", 0.093, 0.1696, 0.2964], ["C", "2a", 0.1325, 0.2451, 0.2965], ["C", "2a", 0.1829, 0.7719, 0.4512], ["C", "2a", 0.2776, 0.2751, 0.144], ["C", "2a", 0.3291, 0.1522, 0.0043], ["C", "2a", 0.3789, 0.2271, -0.0028], ["O", "2a", -0.0083, 0.0289, 0.5534], ["O", "2a", 0.2321, 0.503, 0.1258], ["O", "2a", 0.3404, 0.6124, 0.3874], ["O", "2a", 0.3131, 0.945, 0.9015], ["O", "2a", 0.4522, 0.4898, 0.5605], ["N", "2a", 0.0229, 0.2894, 0.4543], ["N", "2a", 0.0608, 0.8808, 0.3232], ["N", "2a", 0.1878, 0.1243, 0.1514], ["N", "2a", 0.2374, 0.8263, 0.3186], ["H", "2a", -0.0136, 0.1446, 0.4181], ["H", "2a", 0.2562, 0.3884, 0.5109], ["H", "2a", 0.3123, 0.3338, 0.1395], ["H", "2a", 0.2794, 0.7194, 0.4796], ["H", "2a", 0.2083, 0.9686, 0.7504], ["H", "2a", 0.4059, 0.1141, 0.8901], ["H", "2a", 0.4972, 0.2482, 0.8793], ["H", "2a", 0.5126, 0.4632, 0.0892], ["S", "2a", 0.2626, 0.5356, 0.3826]], "relaxed_in": "r²SCAN+rVV10", "starting_structure": "a measured one from the Crystallography Open Database"}, "ground_state": {"method": "r²SCAN+rVV10", "program": "dft", "energy_above_hull_meV_per_atom": 221, "magnetic_order": "none"}, "notes_on_the_results": {"notes": ["Every transition is moved up by 1.10 eV, which makes the least direct gap 4.92 eV, as in HSE06. The band gap in HSE06 is 4.88 eV, and without phonons nothing is absorbed between the two.", "The transition across r²SCAN+rVV10's least direct gap, at the zone-boundary point k = (0.5, 0, −0.5), is weak: its Kane energy 2|p|²/m is 0.01 eV, as a mean over polarisations. Several states lie at each end, and the Kane energy is summed over those at one end. The first transition at that point whose mean Kane energy is 1 eV or more lies 0.25 eV higher.", "Some polarisation reaches 1 per μm at 5.02 eV, and at 5.12 eV all of them do, a spread of 0.10 eV. The first polarisation lies at 36° from c and the last along b, 90° apart.", "Up to 12 eV, the mean ε₂, smoothed, has peaks of 3.4 at 5.8 eV, 2.3 at 7.0 eV, 2.1 at 7.9 eV and 1.8 at 10.0 eV.", "The onsets share the error of HSE06's gap. In our tests on crystals other than halides to which it gave 4 to 6 eV, HSE06 missed 14 measured band gaps by 0.4 eV on average, nearly always too narrow, and 28 edges of absorption by as much, either way.", "The remaining notes are on the crystal's structure and ground state.", "The crystal's relaxation moved far from the starting structure."]}, "run_times": {"this_property": ["HSE06 single point with band energies (52 atoms, 12 k-points, bands at 6 k-points): 58 s on 16 vCPUs (AMD EPYC).", "r²SCAN+rVV10 single point with independent-particle optics, 2 runs (52 atoms, 30 k-points): 37 s (1 k-point for the optics, 79 empty bands) and 7.2 min (126 empty bands) on 16 vCPUs (AMD EPYC).", "Together these used 2.3 vCPU-hours."]}}